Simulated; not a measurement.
{"formula": "PdAgZn4", "space_group": "F-43m", "property": "electric field gradients and quadrupole couplings", "method": {"name": "r²SCAN", "program": "dft", "known_error": "In our tests on 74 crystals, 83 quadrupole couplings of various elements lay typically 10% from the measured ones, and within 25% four times in five, though small ones can be far off."}, "notes": ["The gradients are for atoms at rest. Vzz is the tensor's principal value of largest size. A coupling is the size of eQVzz/h, for the isotope's tabulated quadrupole moment Q (Stone, IAEA, INDC(NDS)-0833, 2021)."], "structure": {"cell": {"a": 7.015}, "sites": [["Pd", "4a", 0, 0, 0], ["Ag", "4c", 0.25, 0.25, 0.25], ["Zn", "16e", 0.6252, 0.6252, 0.6252]], "relaxed_in": "r²SCAN", "starting_structure": "a calculated one from the Alexandria database"}, "values": {"sites": {"Pd": {"Vzz_1e21_V_per_m2": 0.0}, "Ag": {"Vzz_1e21_V_per_m2": 0.0}, "Zn": {"Vzz_1e21_V_per_m2": -3.68, "asymmetry": 0.0, "Vzz_axis": "along ⟨111⟩", "isotope": "67Zn", "quadrupole_coupling_size_MHz": 10.8, "highest_NQR_line_MHz": 3.25}}}, "ground_state": {"method": "r²SCAN", "program": "dft", "energy_above_hull_meV_per_atom": 82, "magnetic_order": "none"}, "notes_on_the_results": {"notes": ["Among the atoms of Zn, Vzz lies along 4 different directions."]}, "run_times": {"this_property": ["r²SCAN single point with electric field gradients, 2 runs (6 atoms): 16 s (13×13×13 k-mesh) and 26 s (17×17×17 k-mesh) on 4 vCPUs (Intel Xeon)."]}}